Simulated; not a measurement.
{"formula": "Ag14Mn2Te9", "space_group": "P-1", "property": "band gap", "method": {"name": "HSE06, without phonons or spin–orbit coupling", "program": "dft", "known_error": "In our tests on eight chalcogenides of divalent manganese, HSE06 missed the measured gap by 0.3 eV on average, and was about 1 eV too narrow in the one oxide."}, "notes": ["Whether the gap is direct is judged in the zone of the magnetic cell, which is twice as large as the crystal's primitive cell and folds its bands.", "Spin–orbit coupling, which is left out, may narrow this gap.", "In our tests on 257 tellurides, it took 0.2 eV off the gap in the median, and up to 0.6.", "HSE06 can hold up moments and open a false gap in a compound that is really a metal, as many with one d electron or a mixed valence are.", "HSE06 with spin–orbit coupling isn't set up here for magnets.", "The remaining notes are on the crystal's structure and ground state.", "The ground state's band edges weren't searched for again with spin–orbit coupling, so its gap with that may be too wide. The ground state's two gaps alone don't show whether spin–orbit coupling has inverted the bands.", "r²SCAN+rVV10 can choose the wrong magnetic order, or give one to a crystal that really has none."], "caution": "The crystal's structure or ground state is in some doubt; see the notes after the results.", "structure": {"cell": {"a": 7.998, "b": 8.036, "c": 11.215, "alpha": 90.22, "beta": 90.36, "gamma": 119.24}, "sites": [["Ag", "2i", -0.0079, 0.3372, 0.4248], ["Ag", "2i", 0.0312, 0.6713, 0.06], ["Ag", "2i", 0.0445, 0.0447, 0.2731], ["Ag", "2i", 0.2433, 0.265, 0.5863], ["Ag", "2i", 0.2837, 0.3346, 0.1073], ["Ag", "2i", 0.3441, 0.0041, 0.9379], ["Ag", "2i", 0.3673, 0.057, 0.4296], ["Mn", "2i", 0.3031, 0.6263, 0.7313], ["Te", "1a", 0, 0, 0], ["Te", "2i", 0.0554, 0.6905, 0.3177], ["Te", "2i", 0.3286, 0.9792, 0.6822], ["Te", "2i", 0.3512, 0.6535, 0.9734], ["Te", "2i", 0.3778, 0.3977, 0.3465]], "relaxed_in": "r²SCAN+rVV10", "starting_structure": "a calculated one from the Alexandria database"}, "values": {"band_gap_eV": 0.67, "gap_type": "direct", "least_direct_gap_eV": 0.67, "band_gap_with_spin_orbit_eV": null}, "ground_state": {"method": "r²SCAN+rVV10", "program": "dft", "energy_above_hull_meV_per_atom": 51, "band_gap_eV": 0.26, "band_gap_with_spin_orbit_eV": 0.15, "magnetic_order": "antiferromagnetic"}, "notes_on_the_results": {"notes": ["The remaining notes are on the crystal's structure and ground state.", "Calculated moments can open a gap as narrow as this crystal's in one that is really a metal, as r²SCAN's do in TaSe₂, though a real gap may also be wider."]}, "run_times": {"this_property": ["HSE06 single point, 2 runs (50 atoms, 4 k-points, spin-polarised): 2.0 to 2.2 min each on 32 vCPUs (Intel Xeon).", "PBEsol+U single point, 2 runs (50 atoms, 4 k-points, spin-polarised): 23 to 24 s each on 16 vCPUs (Intel Xeon).", "PBEsol+U search for the lowest filling of the orbitals (50 atoms, 4 k-points, spin-polarised, light settings): 43 s on 16 vCPUs (AMD EPYC).", "Together these used 2.7 vCPU-hours."]}}